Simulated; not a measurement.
{"formula": "Rb5TaS4F2", "space_group": "Amm2", "property": "band gap", "method": {"name": "HSE06, without phonons or spin–orbit coupling, but for the values that name the coupling", "program": "dft", "known_error": "We have no test on such crystals, and in our tests on other compounds of early transition metals HSE06 was usually wider than the measured gap, mostly an edge of absorption, by 0.4 to 1.0 eV."}, "notes": ["The change that spin–orbit coupling makes to the gap is from HSE06 made self-consistent with it.", "Coordinates of k are in the reciprocal axes of the conventional cell."], "structure": {"cell": {"a": 8.475, "b": 12.15, "c": 7.314}, "sites": [["Rb", "2a", 0, 0, 0], ["Rb", "8f", 0.2251, 0.2039, 0.3928], ["Ta", "2b", 0.5, 0, 0.8832], ["S", "4c", 0.2793, 0, 0.7039], ["S", "4e", 0.5, 0.1481, 0.0726], ["F", "4d", 0, 0.2054, 0.1263]], "relaxed_in": "r²SCAN+rVV10", "starting_structure": "a calculated one from the Alexandria database"}, "values": {"band_gap_eV": 4.03, "gap_type": "direct", "valence_top_at": "zone-boundary point k = (0.5, 1, 0)", "conduction_bottom_at": "zone-boundary point k = (0.5, 1, 0)", "least_direct_gap_eV": 4.03, "band_gap_with_spin_orbit_eV": 4.01, "least_direct_gap_with_spin_orbit_eV": 4.01}, "ground_state": {"method": "r²SCAN+rVV10", "program": "dft", "energy_above_hull_meV_per_atom": 67, "band_gap_eV": 3.37, "band_gap_with_spin_orbit_eV": 3.34, "magnetic_order": "none"}, "run_times": {"this_property": ["HSE06 single point with band energies, 2 runs (12 atoms): 18 s (16 k-points, bands at 1 k-point) and 28 s (3×3×3 k-mesh, bands at 5 k-points) on 16 vCPUs (Intel Xeon).", "HSE06+SOC single point with band energies (12 atoms, 16 k-points, bands at 1 k-point): 77 s on 16 vCPUs (Intel Xeon).", "Together these used 33 vCPU-minutes."]}}